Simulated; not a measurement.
{"formula": "Cs2CrBrCl5", "space_group": "Fmm2", "property": "relaxed structure and formation energy", "method": {"name": "r²SCAN+U+rVV10 (U = 1 eV on Cr)", "program": "dft", "known_error": "On oxides and halides with a U in our tests, it missed measured formation enthalpies by 0.03 eV per atom and volumes by 2% on average. Its competing phases and elements may have used any of our builds. Put on one zero, their energies agreed within 0.13 meV per atom in nine of ten, but about one magnetic run in fifty ended in another state."}, "notes": ["A learned potential took the relaxation's first steps, and DFT finished it. No distortion of lower symmetry was looked for, except any that an order of spins or orbitals brings, so the crystal may be unstable against one.", "The hull is built from a list of measured and predicted phases of these elements, in the same method. Most of those were relaxed by a learned potential and then loosely by DFT, which in a few left the potential's cell as it was.", "The energies of the metals with a U, and of O₂, F₂ and Cl₂, each have a shift that is fitted to measured formation enthalpies.", "A label such as Cl1 counts that element's sites, in the structure's order.", "The formation energy is relative to bcc Cs, Cr's fitted energy, solid Br₂ and Cl₂'s fitted energy.", "Our list of phases has no other structure of this formula, so none was compared.", "r²SCAN+U+rVV10 can choose the wrong magnetic order, or give one to a crystal that really has none.", "With a U, an order of the d orbitals can distort a crystal far more than it really does."], "caution": "Some of these results are doubtful; see the notes after them.", "structure": {"cell": {"a": 9.815, "b": 10.947, "c": 9.737}, "sites": [["Cs", "8b", 0.25, 0.25, 0], ["Cr", "4a", 0, 0, 0.2398], ["Br", "4a", 0, 0, 0.5086], ["Cl", "4a", 0, 0, 0.0072], ["Cl", "8c", 0, 0.2142, 0.2465], ["Cl", "8d", 0.2328, 0, 0.2606]], "relaxed_in": "r²SCAN+U+rVV10 (U = 1 eV on Cr)", "before_relaxation": {"source": "a calculated one from the Alexandria database", "space_group": "I4mm", "cell": {"a": 7.55, "c": 10.366}, "sites": [["Cs", "4b", 0, 0.5, 0], ["Cr", "2a", 0, 0, 0.2491], ["Br", "2a", 0, 0, 0.4891], ["Cl", "2a", 0, 0, 0.0268], ["Cl", "8c", 0.2167, 0.2167, 0.2501]]}}, "values": {"formation_energy_eV_per_atom": -1.636, "energy_above_hull_meV_per_atom": 100, "band_gap_eV": 0.0, "states_at_fermi_level_per_eV_per_atom": 0.28, "unenhanced_sommerfeld_coefficient_mJ_per_K2_per_mol_of_atoms": 0.66, "density_g_per_cm3": 3.65, "volume_Å3_per_atom": 29.06, "magnetic_order": "ferromagnetic", "kind_of_order_is_decided_in_this_method": false, "net_moment_μB_per_formula_unit": 2.0, "dimensions_of_bonding": 3, "is_polar": true, "nearest_neighbours_Å": {"Cr–Cl": 2.27, "Cr–Br": 2.62, "Cs–Cl": 3.45}, "neighbours": {"Cs": "10 Cl at 3.45 to 3.74 Å and 2 Br at 3.68 Å [CsCl₁₀Br₂ cuboctahedron]", "Cr": "5 Cl (1 at 2.27, 2 at 2.29 and 2 at 2.35 Å) and 1 Br at 2.62 Å [CrCl₅Br octahedron, angles 85 to 95°]", "Br": "1 Cr at 2.62 Å and 4 Cs at 3.68 Å", "Cl1": "1 Cr at 2.27 Å and 4 Cs at 3.68 Å", "Cl2": "1 Cr at 2.35 Å and 4 Cs (2 at 3.45 and 2 at 3.50 Å)", "Cl3": "1 Cr at 2.29 Å and 4 Cs (2 at 3.60 and 2 at 3.74 Å)"}, "lowest_mixture_of_other_formulas": [{"formula": "Cs3Cr2Cl9", "space_group": "P6_3/mmc", "share_of_atoms": 0.778, "formation_energy_eV_per_atom": -1.889, "structure_is_from": "the Materials Project"}, {"formula": "CsBr2Cl", "space_group": "Pnma", "share_of_atoms": 0.222, "formation_energy_eV_per_atom": -1.2, "structure_is_by_analogy": true}], "energy_above_that_mixture_meV_per_atom": 100}, "notes_on_the_results": {"notes": ["The states at the Fermi level are averaged over about 0.1 eV. Its bands overlap so little that this average may be what gives it most of them, so they and the Sommerfeld coefficient are only rough.", "The crystal's relaxation began in space group I4mm with 9 atoms in the primitive cell, and didn't keep that symmetry.", "The magnetic order is undecided, since the lowest states are too close to rank with confidence.", "Occupations of the d shells' natural orbitals, out of 1 for each spin, with U = 1 eV on Cr: Cr, majority 0.99, 0.98, 0.72, 0.46, 0.42 and minority 0.30, 0.29, 0.11, 0.10 × 2.", "The electrons with a U may settle in several states, and this is the lowest that a search found in this cell. The orbitals with a U have less symmetry than the starting structure, and the atoms were free to follow.", "Any gap is under 0.05 eV, as the valence and conduction bands touch or nearly do. They are at most 0.04 eV apart.", "The crystal comes out as a metal with its U, which suits insulators: a U favours moments, and an order of charges or orbitals that would open a gap can be missed."]}, "run_times": {"relaxation_and_ground_state": ["The learned potential PET-OMat, first guess at the structure, which DFT may not use (9 atoms): 8 s on 4 vCPUs (AMD EPYC).", "r²SCAN+U+rVV10 single point, 3 runs (9 atoms): from 32 s (5×5×5 k-mesh, light settings) to 77 s (3×3×3 k-mesh, spin-polarised) on 4 vCPUs (Intel Xeon), summing to 2.4 min.", "r²SCAN+U+rVV10 search for the lowest filling of the orbitals, 3 runs (spin-polarised, light settings): from 78 s (9 atoms, 16 k-points) to 6.2 min (9 atoms, 2×2×2 k-mesh) on 4 vCPUs (Intel Xeon), summing to 9.2 min.", "r²SCAN+U+rVV10 single point, 21 runs (spin-polarised): from 24 s (9 atoms, 45 k-points) to 56 s (18 atoms, 16 k-points, light settings) on 4 vCPUs (Intel Xeon), summing to 13 min.", "r²SCAN+U+rVV10 single point, 20 runs (spin-polarised): from 14 s (18 atoms, 64 k-points, light settings) to 97 s (18 atoms, 192 k-points) on 16 vCPUs (Intel Xeon), summing to 13 min.", "r²SCAN+U+rVV10 relaxation, 7 runs (spin-polarised): from 28 s (9 atoms, 144 k-points, 4 steps) to 4.8 min (36 atoms, 48 k-points, 10 steps) on 16 vCPUs (Intel Xeon), summing to 10 min.", "r²SCAN+U+rVV10 single point with band energies, 5 runs (9 atoms, 7×7×7 k-mesh, spin-polarised): from 20 s (bands at 30 k-points) to 33 s (bands at 4 k-points) on 16 vCPUs (Intel Xeon), summing to 2.3 min.", "Together these used 8.5 vCPU-hours."]}}